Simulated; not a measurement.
{"formula": "CsClO4", "space_group": "F-43m", "property": "piezoelectric response", "method": {"name": "r²SCAN, from the Berry phases and stresses of strained cells, the Born charges and the vibrations at Γ, at 0 K", "program": "dft", "known_error": "In our tests of r²SCAN on three crystals like wurtzite, d₃₃ was 2 to 20% from the measured one, and a soft crystal's coefficients, or those whose electrons' and atoms' parts largely cancel, can be much further off."}, "notes": ["The coefficients are the independent ones of one domain, in Voigt's notation, with x along a and y in the plane of a and b. e is for a held strain, and d for a free crystal. Both change sign in the inverted crystal.", "The remaining notes are on the crystal's structure and ground state.", "A real form can lie above another if it is made at high pressure or temperature. DFT can also misrank two forms, as r²SCAN puts rutile above anatase, and hcp Co above bcc.", "The gap in r²SCAN is typically 20 to 30% too narrow, by our tests."], "caution": "Some of these results are doubtful; see the notes after them.", "structure": {"cell": {"a": 7.895}, "sites": [["Cs", "4a", 0, 0, 0], ["Cl", "4b", 0.5, 0.5, 0.5], ["O", "16e", 0.3939, 0.3939, 0.3939]], "relaxed_in": "r²SCAN", "starting_structure": "a calculated one from the Materials Project"}, "values": {"largest_longitudinal_e_C_per_m2": 0.04, "largest_longitudinal_d_pC_per_N": 4.0, "largest_shear_d_pC_per_N": 6.9, "size_of_hydrostatic_d_pC_per_N": 0.0, "largest_longitudinal_g_mV_m_per_N": 97.0, "largest_thickness_coupling_k2_percent": 0.2, "largest_shear_thickness_coupling_k2_percent": 0.6, "largest_clamped_film_e31f_C_per_m2": 0.05, "largest_harvesting_figure_GPa": 0.06, "e_C_per_m2": {"e14": 0.03}, "d_pC_per_N": {"d14": 6.9}, "elastic_constants_GPa": {"C11": 29.4, "C12": 5.4, "C44": 4.8}}, "ground_state": {"method": "r²SCAN", "program": "dft", "energy_above_hull_meV_per_atom": 32, "magnetic_order": "none"}, "notes_on_the_results": {"notes": ["The longitudinal e is largest in size along [111], at +0.04 C/m². Of that, +0.18 comes from the electrons with the atoms held, and −0.14 from the atoms' shifts, to which the vibration at 1101 cm⁻¹ (56% O and 44% Cl, by kinetic energy) gives −0.29.", "A plate's most nearly longitudinal thickness vibration has a coupling k² of up to 0.2%, with the plate's normal along [111]. Along it, the static permittivity with the cell held is 4.6, and the stiffness against stretching is 20 GPa. A shear thickness vibration's k² is up to 0.6%, with the normal along [110]. Its motion is along (x, y, z) = (0.00, 0.00, 1.00), with an e of 0.03 C/m² in size and a stiffness at zero field of 4.8 GPa. The static permittivity along that normal is 4.6.", "In a film that its substrate holds in the plane, the transverse coefficient e₃₁,f, which is the charge on its faces for a stretch in the plane, is up to 0.05 C/m² in size, with the film's normal along (x, y, z) = (0.39, 0.39, 0.83). The harvesting figure e₃₁,f²/ε is up to 0.06 GPa, with the normal along (x, y, z) = (0.39, 0.39, 0.83), where the film's relative permittivity is 4.6.", "In size, the largest longitudinal d is 4.0 pC/N, along [111]. The largest voltage coefficient g of a plate with electrodes on its faces, which is d over the free crystal's permittivity, both along its normal, is 97.0 mV m/N, along [111]. The largest shear coefficient of any cut is 6.9 pC/N in size, with the field along [001], and the shear in the plane normal to the field. The crystal isn't polar, so an equal pressure on all sides gives no polarisation.", "No total e here reaches 0.1 C/m², and two programs' values can differ by 0.02 C/m², so e and the figures that follow from it are rough.", "Without the outer atoms of its molecular groups or complex anions, the crystal is within 0.2 Å of having an inversion centre. So the effect rests on the orientation that those have here.", "The remaining notes are on the crystal's structure and ground state.", "Another structure of this formula, one from the Materials Project in space group Pnma, lies 15 meV per atom below the crystal."]}, "run_times": {"this_property": ["r²SCAN DFPT Γ-point phonons, permittivity and Born charges with their ground state (6 atoms, 4×4×4 k-mesh, further k-points of its own for the field's response): 28 s on 4 vCPUs (Intel Xeon).", "r²SCAN single point with Berry-phase polarisation, 3 runs (6 atoms, 5×5×5 k-mesh): 6 to 9 s each on 4 vCPUs (Intel Xeon), summing to 23 s.", "Together these used 3.4 vCPU-minutes."]}}